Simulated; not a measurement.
{"film": "CoSi2", "face": "CoSi₂(111)", "precursor": "CoCl2", "co_reactants": ["SiH3N(CH3)2"], "about": "A calculated cycle of thermal atomic layer deposition (ALD), in growth on one face of the film itself, so it says nothing of nucleation on another material. Its values are calculated, and use a measurement only where they say so. The precursor and the process may never have been tried, and volatility wasn't calculated. * marks an adsorbed species, (g) a gas and (s) a solid. Formulas show which atoms are joined, and no multiple bonds.", "caveat": "In rev-vdW-DF2's tests of this slab with Cl, CO and an adatom, a finer k-mesh than the energies' moved an energy of adsorption by up to 0.02 eV (1.6%), a wider cell (where the site was the same) by 0.01 eV (1.2%), and more held layers by 0.09 eV (7.5%), where the percentages are of those energies' mean size.", "series": ["Thermal ALD on CoSi₂(111) with SiH3N(CH3)2, in which the metal's precursor changes", "Thermal ALD on CoSi₂(111) from CoCl2, in which the co-reactant changes", "Thermal ALD from CoCl2 and SiH3N(CH3)2, in which the film or its face changes"], "conditions": "CoCl2 at 10 Pa for 2 s, then SiH3N(CH3)2 at 100 Pa for 10 s, each followed by 5 s in vacuum. Single CoCl2 units are in equilibrium with larger molecules, which are taken to land as such units with no barrier.", "method": {"slab": "The slab was cut from the crystal at rev-vdW-DF2's lattice (a = 5.349 Å), and is 10.7 Å thick, with its lowest 50% of atoms held and Si outermost. In rev-vdW-DF2 it had the lowest surface energy of 18 endings of 9 low-index faces that aren't polar, each in its smallest cell, at chemical potentials midway between those of the film's equilibria with its two neighbouring solids.", "dft": "Plane-wave PAW DFT in our DFT code. Each adsorbed fragment and each step was calculated alone on a slab about 11 to 14 Å wide. Learned potentials proposed poses and paths, and rev-vdW-DF2 gave the structures and the adsorbates' harmonic vibrations. r²SCAN+rVV10, optB88-vdW and RPBE are single points on those. optB88-vdW is close kin to rev-vdW-DF2, so their agreement shows little. RPBE has no dispersion, and can leave a molecule unbound on those structures, which acts as a false barrier to its landing, so its kinetics means little for bulky precursors.", "network": "The steps were listed by rule: the loss of each ligand, the scissions of small fragments, chosen transfers of H and of ligands, and the ways to volatile products. A step outside that list may be faster. A metal complex or silane that any of our cycles doses is taken only in the pose in which it lands, even where a step makes it on the face. Some have a form that is lower by 0.2 to about 2 eV, so such a step can be far too slow. A larger ligand breaks down only by the one or two routes that a rough search with the learned potential PET-MAD found easiest, and takes H in one order. That choice matters: for one Ru precursor, adding other cycles' carbon fragments cut the growth 7 to 600 times, and the precursor's own deposition thousands of times.", "rates": "Harmonic transition-state theory, on the adsorbates' own modes less a saddle's lowest, with those under 50 cm⁻¹ raised to that, and ideal gases with their full entropy. There's no tunnelling, and equivalent paths count once. Diffusion and a molecule's landing in its adsorbed state are assumed to have no barrier. An atom joins or leaves a solid, with no barrier, as a bare adatom. On a flat face a lone one usually lies well above the solid, so the last ligand may leave more easily at a real step or island. A metal atom can also do so with one of the face's O, as at a kink, and in a further run with one halogen. Either can give etching, which may or may not be real. Where DFT's layers of a compound film's own elements, or of Al or Zn, gather into islands, atoms also pass straight between those and the solids, which can speed etching as well as growth, though a step's values are a lone adatom's. Other atoms first have to leave theirs.", "simulation": "Our own mean-field rate equations, with 15 sites a nm² and nothing fitted to measurements, ran from the clean face for up to 100 cycles. Residues can go on building up for thousands, so even a growth that isn't marked as still changing may later fall, or stop. By-products never return, one with a metal, Si or B but no C or H leaves no faster than its vapour pressure in that functional allows (where it isn't also a reactant, and the calculated solids and 100 Pa of O2 can make it up; RPBE's is often many powers of ten above the others', and can give false etching), and the face keeps its structure. In a cycle, residues stay on top and block the face, and a solid that their chemical potentials favour is only noted. The precursor was also run by itself, on the steps that all its cycles on this face share, and once more with its metal's carbides, nitrides, oxides and phosphides free to grow and one atomic layer of the film within reach. Any carbon of its own can also become graphite, with no barrier, in a third such run, and in no other. In those three its own O, and its N except on a nitride, are crowded as its other fragments are. No other solid has a surface of its own, so the model can miss the growth of an oxide that ends a real window. The cycles ended sooner only where they repeated exactly, or were very slow to integrate. Any others are marked as still changing if their deposit varied by over 5% plus 0.005 atoms a nm² in the last 30, unless they swing. A swing's mean can depend on the time steps. The metal and each calculated compound of the film's two elements can grow, with no barrier to nucleation or to mixing, though a bare metal atom reaches a compound only through its pure solid, and one atomic layer of the earlier film can react in each cycle, or in the whole of a reactant's run by itself. Many windows rest on that depth. Si or B that nothing takes up stays adsorbed, so its dose limits itself by assumption. Bare foreign adatoms that are under 1e-20 a site name no solid, unless the face also holds islands of them, or bare carbon chains.", "crowding": "A fragment's binding weakens as in DFT's layers of it, or of one with the same two or more atoms other than H, and steeply beyond the densest, which a small cell can make too sharp for a large ligand. Any other, and NH3, is raised by the layer's spreading pressure times its van der Waals footprint, and if it's volatile by at most its binding. Any attraction in DFT's layers is left out, unless single atoms gather into islands. A gas with a calculated vapour pressure counts as volatile above 1e-4 Pa, a sharp switch that can itself start or stop the growth. Only this cycle's own layers lend their curves, so another cycle on this face may crowd the same fragment differently. A molecule that may lie on top of the layer takes almost no room, so one that evaporates slowly can pile up past a layer. A metal complex's saddle is raised as its reactants are, and any other by the mean of its two sides. There are no hydrogen bonds between unlike species, so NH3 and H2O are hindered too much. In 5678 of our rev-vdW-DF2 calculations of a fragment or a saddle in a layer of another, made after this rule was chosen, the mean rise was 0.52 eV, and 0.80 eV by this rule, whose mean error was 0.50 eV (77% of the rises' mean size). 40% of those layers were of O, CO, Cl or F, and 75% on pure metals. A full layer can jam, since a step's products need their whole size in it, which can give a false lack of growth. Growth can be very sensitive to those sizes: making one residue 7% smaller cut one cycle's a hundredfold, and giving fragments that differ only in H their own sizes, in place of one, moved some onsets by over 200 K, in several functionals alike. The model also assumes that H crowds only H, that bare metal atoms crowd only each other, that a co-reactant's own O, N, halogen, Si, B, Al or Zn species crowd only each other (but for O beside a halide or oxide precursor), and that all the rest crowd each other. In DFT's layers those groups do crowd each other. The assumption stands in for a real layer's defects and for reactions on top of it, so the groups' amounts can add up to more than a real face holds. One further run has a single group. Where a layer was calculated in two cells, and its lone fragment binds more strongly in the wider one than in the narrower, that gain is left out, as is any smaller repulsion."}, "checks_against_measurements": ["This model missed our pass mark against published processes (70% of each outcome right, and temperatures within 50 K, better than guessing their median and 75% in order). So did an earlier version, whose cases guided its changes. It ran at its own doses, on flat faces, and is fitted to no case, but wasn't built blind to any. Growth counted, self-limited or not, at any temperature that the paper tried, unless one foreign solid stayed favoured. The figures are rev-vdW-DF2's. Its new cases are too few for a pass. Of 6 processes that grew the metal, it grew it in 3, but all of those are just old cases with one more dose. In 6 that grew an oxide or a nitride, it grew no metal, but nothing else either. For 7 precursors, its temperatures of decomposition were a mean 219 K from the published ones (42% of the absolute temperature; +162 K with its sign), or 120 K (23%; +40 K) if their carbon can become graphite, against 85 K for guessing their median. Many of the published ones are only upper bounds, and one is disputed. On the old cases, which are no test of the changes, it grew the metal in 19 of the 24 that did (RPBE in 4, and rev-vdW-DF2 in 2 if every adsorbate crowds every other), and wrongly in 3 of the 11 that didn't. It was off by 78 K (16%; +58 K) in 18 lowest reported temperatures of growth, against 47 K for guessing, and by 267 K (50%; +255 K) in 8 of decomposition, or 126 K (24%; +37 K) with graphite, against 86 K. Temperatures outside 50 to 650 °C count as those ends, and without graphite 9 of the 15 precursors didn't decompose below 650 °C. Most of the processes that grew the metal burn the ligands of Ru, Rh or Ir, and none confirms the model's growth from a chloride, or of a silicide or an aluminide.", "Against the tabulated enthalpies of 26 whole reactions of 12 precursors (halides, carbonyls and RuO₄), for each molecule of precursor, the mean absolute error was 1.57 eV (47% of the mean size) in rev-vdW-DF2, 1.59 (47%) in r²SCAN+rVV10, 1.94 (57%) in optB88-vdW and 1.76 (52%) in RPBE. Every one was too far uphill in every method, so the methods' spread doesn't show this error. VASP repeated three of them in all but RPBE, and was a further 0.05 to 0.36 eV uphill (2% to 13% of the error). In rev-vdW-DF2, 93 differences between them of over 0.3 eV (5.1 on average) were 15% off, and 95% had the right sign. So rev-vdW-DF2 missed our pass mark (0.5 eV and 15%). For 3 that burn two precursors' ligands, the mean absolute error was 5.53 eV (8.9% of the mean size) in rev-vdW-DF2, 4.46 (7.1%) in r²SCAN+rVV10, 5.67 (9.1%) in optB88-vdW and 4.88 (7.8%) in RPBE. So rev-vdW-DF2 missed our pass mark (the same).", "Against 15 barriers of small molecules on Ru, Rh, Ir and NiAl, derived from measurements (three are those of functionals that match molecular beams, one of them RPBE), the mean absolute error was 0.41 eV (46% of the mean size) in rev-vdW-DF2, 0.50 (55%) in r²SCAN+rVV10, 0.35 (39%) in optB88-vdW and 0.16 (18%) in RPBE. On average rev-vdW-DF2 put the 7 from the gas 0.56 eV (77%) too low, the 5 splittings on the surface 0.29 eV (31%) too low and the 3 recombinations 0.28 eV (22%) too high. In rev-vdW-DF2, 29 differences between them of over 0.2 eV (0.87 on average) were 58% off, and 86% had the right sign. So rev-vdW-DF2 missed our pass mark (0.2 eV and 25%, with differences under 50% off and 85% right in sign). RPBE met it. Trends between faces are barely tested. No measured case had a halogen, a precursor or a large ligand, or was on Mo or a silicide.", "Against 9 binding energies of H, O and small molecules on Ru, Rh and Ir, derived from measurements, the mean absolute error was 0.33 eV (29% of the mean size) in rev-vdW-DF2, 0.49 (43%) in r²SCAN+rVV10, 0.33 (29%) in optB88-vdW and 0.29 (25%) in RPBE. In rev-vdW-DF2, all of them were too strong. RPBE's error is mostly that of NH₃ and two alkanes, which it binds too weakly or not at all. In rev-vdW-DF2, 7 differences between them of over 0.2 eV (0.61 on average) were 25% off, and 100% had the right sign. So rev-vdW-DF2 missed our pass mark (0.2 eV and 25%, with differences under 50% off and 85% right in sign). Trends between faces are barely tested. No measured case had a halogen, a precursor or a large ligand, or was on Mo or a compound."], "this_network": {"fragments": 67, "steps": {"with a saddle": 104, "with no saddle on their lowest proposed path": 1, "with an estimated top": 4, "dropped, since a fragment of theirs falls apart by itself": 1}, "layers": 17}, "how_steps_are_given": "Each functional's list is the reaction energy and the barrier (electronic, in eV), and log10 of the rate constant per second at 200, 300 and 400 °C. All are for the bare face, and count from reactants that lie apart, so crowding changes them. A rate is the constant times each reactant's coverage, and a landing's is for one site at its dose's pressure. The bonds and the prefactor are rev-vdW-DF2's, and the prefactor goes with the electronic barrier at 300 °C. The lists of fastest steps rank only scissions, chosen transfers and desorption, and not additions or most other reverse steps, which may be faster.", "cycle": {"simulation": "rev-vdW-DF2's at 250 °C", "outcome": "self-limited growth; a dose converts or removes nearly all of the main solid within reach, so the amounts may depend on that assumed depth", "its last cycle's balance for each Co atom, to two figures, without traces but with side reactions, which an endless supply of gas can make huge": "0.49 [CoCl2]2(g) + 2.6 SiH3N(CH3)2(g) → CoSi2(s) + 0.26 SiCl4(g) + 2.5 HN(CH3)2(g) + 0.08 CH3NCH2(g) + 0.31 SiCl2(g) + 2.5 H2(g) + 0.32 HCl(g)", "route": "One closed route along that cycle's net flows, for one unit of CoSi2. Others run beside it, so its net reaction needn't be the balance.", "net": {"reaction": "1/2 [CoCl2]2(g) + 5/2 SiH3N(CH3)2(g) → CoSi2(s) + 1/2 SiCl4(g) + 5/2 HN(CH3)2(g) + 5/2 H2(g)", "electronic energy, and free energy at 200, 300 and 400 °C with each gas at 1 bar, in eV": {"rev-vdW-DF2": [-3.42, -4.37, -4.58, -4.79], "r²SCAN+rVV10": [-2.84, -3.79, -4.0, -4.21], "optB88-vdW": [-2.88, -3.83, -4.04, -4.26], "RPBE": [-2.88, -3.83, -4.04, -4.25]}, "agreement": "The functionals agree on the sign at 300 °C, where they differ by up to 0.58 eV, or 14% of its mean size.", "by_other_methods": {"about": "Enthalpy at 298 K, partly from measurement. The gases and the solid's free atoms are in each method, in Gaussians, with rev-vdW-DF2's vibrations. The atoms condense by their elements' measured enthalpies of sublimation (CRC Handbook, 2000), and a compound forms from its elements in rev-vdW-DF2. It has no spin–orbit coupling, whose lowering of a heavy atom would put deposition further downhill. No rate or simulation uses it. Against the tabulated enthalpies of 12 reductions of gaseous halides and oxides by H₂, the mean absolute error was 0.46 eV (20% of the mean size) in ωB97M-V, 0.55 (23%) in ωB97M(2) and 0.35 (15%) in CCSD(T). So ωB97M-V missed our pass mark (0.5 eV and 15%). On the 26 reactions by which the slabs' methods were checked, the mean absolute error was 0.72 eV (21% of the mean size) in ωB97M-V, 0.85 (25%) in ωB97M(2) and 0.32 (9.4%) in CCSD(T). On the 3 that burn ligands, the mean absolute error was 1.68 eV (2.7% of the mean size) in ωB97M-V, 1.68 (2.7%) in ωB97M(2) and 0.32 (2.1%) in CCSD(T) (on the 1 that gave a value). No scored case had Rh or Ir. The double hybrid ωB97M(2) can break down on Ni and Co complexes: it gives 4.0 eV for Ni(CO)4 → Ni + 4 CO, over twice CCSD(T)'s 1.9. No scored case had Co.", "enthalpy_at_25_°C_eV": {"ωB97M-V": -2.72, "ωB97M(2)": -2.65}}}, "doses": [{"dose": "CoCl2", "sum": "1/3 CoSi2(s) + 1/2 [CoCl2]2(g) → 1/6 Co2Si(s) + Co(s) + 1/2 SiCl4(g)", "steps": [{"step": "[CoCl2]2(g) → 2 CoCl2*", "times": "1/2", "rev-vdW-DF2": [-5.55, 0.0, 3.7, 3.6, 3.3], "r²SCAN+rVV10": [-4.56, 0.0, 3.7, 3.5, 2.7], "optB88-vdW": [-5.26, 0.0, 3.7, 3.6, 3.1], "RPBE": [-3.68, 0.0, 3.1, 1.4, 0.1]}, {"step": "CoCl2* → CoCl* + Cl*", "rev-vdW-DF2": [-0.06, 0.24, 10.2, 10.6, 10.9], "r²SCAN+rVV10": [-0.07, 0.3, 9.5, 10.1, 10.4], "optB88-vdW": [-0.04, 0.26, 10.0, 10.5, 10.8], "RPBE": [-0.05, 0.31, 9.4, 10.0, 10.4], "bonds_at_the_saddle": "Co–Cl 2.66 Å", "log10_prefactor": 12.7}, {"step": "CoCl* → Co* + Cl*", "rev-vdW-DF2": [-0.01, 8.1, 8.9, 9.5], "r²SCAN+rVV10": [-0.33, 0.17, 10.9, 11.2, 11.4], "optB88-vdW": [0.01, 0.46, 7.8, 8.6, 9.3], "RPBE": [0.02, 0.52, 7.2, 8.2, 8.8], "bonds_at_the_saddle": "Co–Cl 2.71 Å", "log10_prefactor": 12.7}, {"step": "Co* → Co(s)", "reaction_energy_eV": {"rev-vdW-DF2": 0.24, "r²SCAN+rVV10": 0.29, "optB88-vdW": 0.21, "RPBE": 0.38}}, {"step": "CoSi2(s) → CoSi(s) + Si*", "times": "1/3", "reaction_energy_eV": {"rev-vdW-DF2": 0.13, "r²SCAN+rVV10": 0.12, "optB88-vdW": 0.24, "RPBE": -0.01}}, {"step": "2 CoSi(s) → Co2Si(s) + Si*", "times": "1/6", "reaction_energy_eV": {"rev-vdW-DF2": 0.98, "r²SCAN+rVV10": 0.86, "optB88-vdW": 0.92, "RPBE": 0.86}}, {"step": "Cl* + Si* → SiCl*", "times": "1/2", "rev-vdW-DF2": [-0.26, 0.39, 8.7, 9.4, 10.0], "r²SCAN+rVV10": [-0.38, 0.58, 6.6, 7.7, 8.5], "optB88-vdW": [-0.25, 0.28, 9.9, 10.4, 10.8], "RPBE": [-0.49, 8.1, 9.0, 9.5], "bonds_at_the_saddle": "Si–Cl 3.12 Å", "log10_prefactor": 12.8}, {"step": "SiCl* + Cl* → SiCl2*", "times": "1/2", "rev-vdW-DF2": [-0.04, 0.68, 6.0, 7.2, 8.1], "r²SCAN+rVV10": [0.22, 1.02, 2.3, 4.2, 5.5], "optB88-vdW": [-0.2, 0.53, 7.6, 8.5, 9.2], "RPBE": [0.05, 0.82, 4.5, 6.0, 7.1], "bonds_at_the_saddle": "Si–Cl 2.74 Å", "log10_prefactor": 13.2}, {"step": "SiCl2* + Cl* → SiCl3*", "times": "1/2", "rev-vdW-DF2": [-0.09, 0.27, 9.7, 10.2, 10.6], "r²SCAN+rVV10": [0.09, 0.4, 8.4, 9.1, 9.7], "optB88-vdW": [-0.15, 0.24, 10.1, 10.5, 10.8], "RPBE": [-0.08, 0.29, 9.5, 10.0, 10.4], "bonds_at_the_saddle": "Cl–Si 2.86 Å", "log10_prefactor": 12.6}, {"step": "SiCl3* + Cl* → SiCl4*", "times": "1/2", "rev-vdW-DF2": [0.87, 1.93, -7.7, -4.1, -1.6], "r²SCAN+rVV10": [1.03, 2.09, -9.5, -5.6, -2.8], "optB88-vdW": [0.73, 1.87, -7.1, -3.6, -1.2], "RPBE": [0.33, 1.73, -5.6, -2.4, -0.1], "bonds_at_the_saddle": "Si–Cl 2.25 Å", "log10_prefactor": 12.9}, {"step": "SiCl4* → SiCl4(g)", "times": "1/2", "rev-vdW-DF2": [0.4, 0.4, 12.0, 12.6, 12.9], "r²SCAN+rVV10": [0.42, 0.42, 11.8, 12.4, 12.8], "optB88-vdW": [0.51, 0.51, 10.9, 11.6, 12.1], "RPBE": [-0.22, 0.0, 13.0, 13.1, 13.1], "log10_prefactor": 16.1}]}, {"dose": "SiH3N(CH3)2", "sum": "1/6 Co2Si(s) + Co(s) + 5/2 SiH3N(CH3)2(g) → 4/3 CoSi2(s) + 5/2 HN(CH3)2(g) + 5/2 H2(g)", "steps": [{"step": "SiH3N(CH3)2(g) → SiH3N(CH3)2*", "times": "5/2", "rev-vdW-DF2": [-1.0, 0.0, 5.0, 4.9, 4.9], "r²SCAN+rVV10": [-1.15, 0.0, 5.0, 4.9, 4.9], "optB88-vdW": [-1.03, 0.0, 5.0, 4.9, 4.9], "RPBE": [0.07, 0.07, -1.9, -1.5, -1.1]}, {"step": "SiH3N(CH3)2* → SiH2N(CH3)2* + H*", "times": "5/2", "rev-vdW-DF2": [-1.11, 0.42, 8.5, 9.2, 9.7], "r²SCAN+rVV10": [-1.39, 0.33, 9.5, 10.0, 10.4], "optB88-vdW": [-0.96, 0.49, 7.7, 8.6, 9.2], "RPBE": [-1.11, 0.5, 7.7, 8.5, 9.2], "bonds_at_the_saddle": "Si–H 1.52 Å", "log10_prefactor": 12.9}, {"step": "SiH2N(CH3)2* → SiHN(CH3)2* + H*", "times": "5/2", "rev-vdW-DF2": [0.05, 0.6, 7.4, 8.4, 9.1], "r²SCAN+rVV10": [-0.06, 0.56, 7.8, 8.7, 9.4], "optB88-vdW": [0.11, 0.64, 6.9, 8.0, 8.8], "RPBE": [0.03, 0.59, 7.5, 8.5, 9.2], "bonds_at_the_saddle": "Si–H 2.15 Å", "log10_prefactor": 13.7}, {"step": "SiHN(CH3)2* → N(CH3)2* + SiH*", "times": "5/2", "rev-vdW-DF2": [0.0, 0.45, 8.6, 9.3, 9.9], "r²SCAN+rVV10": [-0.26, 8.6, 9.4, 10.0], "optB88-vdW": [0.15, 0.53, 7.6, 8.6, 9.3], "RPBE": [-0.1, 0.24, 10.8, 11.2, 11.5], "bonds_at_the_saddle": "N–Si 2.40 Å", "log10_prefactor": 13.3}, {"step": "SiH* → Si* + H*", "times": "5/2", "rev-vdW-DF2": [0.07, 0.89, 4.4, 6.0, 7.1], "r²SCAN+rVV10": [0.19, 1.2, 1.2, 3.3, 4.8], "optB88-vdW": [0.07, 0.84, 5.0, 6.5, 7.5], "RPBE": [0.15, 0.96, 3.7, 5.4, 6.6], "bonds_at_the_saddle": "Si–H 1.60 Å", "log10_prefactor": 13.9}, {"step": "N(CH3)2* + H* → HN(CH3)2*", "times": "5/2", "rev-vdW-DF2": [0.05, 0.97, 4.9, 6.7, 7.9], "r²SCAN+rVV10": [0.17, 1.16, 2.9, 5.0, 6.4], "optB88-vdW": [0.01, 0.97, 5.0, 6.7, 7.9], "RPBE": [-0.15, 0.85, 6.2, 7.7, 8.7], "bonds_at_the_saddle": "N–H 1.55 Å", "log10_prefactor": 15.2}, {"step": "HN(CH3)2* → HN(CH3)2(g)", "times": "5/2", "rev-vdW-DF2": [1.24, 1.24, 4.8, 6.9, 8.3], "r²SCAN+rVV10": [1.45, 1.45, 2.7, 5.1, 6.8], "optB88-vdW": [1.25, 1.25, 4.7, 6.8, 8.3], "RPBE": [0.47, 0.47, 13.0, 13.1, 13.1], "log10_prefactor": 17.9}, {"step": "1/3 Co2Si(s) + Si* → 2/3 CoSi2(s)", "times": "1/2", "reaction_energy_eV": {"rev-vdW-DF2": -0.41, "r²SCAN+rVV10": -0.37, "optB88-vdW": -0.47, "RPBE": -0.28}}, {"step": "1/2 Co(s) + Si* → 1/2 CoSi2(s)", "times": "2", "reaction_energy_eV": {"rev-vdW-DF2": -0.63, "r²SCAN+rVV10": -0.51, "optB88-vdW": -0.66, "RPBE": -0.47}}, {"step": "2 H* → H2*", "times": "5/2", "rev-vdW-DF2": [0.66, 1.22, 1.5, 3.9, 5.5], "r²SCAN+rVV10": [0.96, 1.37, -0.1, 2.6, 4.4], "optB88-vdW": [0.55, 1.17, 2.0, 4.3, 5.9], "RPBE": [0.55, 1.21, 1.6, 3.9, 5.6], "bonds_at_the_saddle": "H–H 0.77 Å", "log10_prefactor": 14.6}, {"step": "H2* → H2(g)", "times": "5/2", "rev-vdW-DF2": [0.05, 0.05, 11.2, 11.2, 11.1], "r²SCAN+rVV10": [0.04, 0.04, 11.3, 11.3, 11.2], "optB88-vdW": [0.06, 0.06, 11.1, 11.1, 11.0], "RPBE": [-0.01, 0.0, 11.9, 11.7, 11.6], "log10_prefactor": 11.6}]}]}, "competing_reactions": {"fastest_steps_of_each_reactant_and_ligand": {"CoCl2*": [{"step": "CoCl2* → CoCl* + Cl*", "values": "as above"}, {"step": "CoCl2* + Si* → CoCl* + SiCl*", "rev-vdW-DF2": [-0.31, 0.51, 7.4, 8.4, 9.0], "r²SCAN+rVV10": [-0.45, 0.58, 6.6, 7.7, 8.5], "optB88-vdW": [-0.29, 0.41, 8.5, 9.2, 9.8], "RPBE": [-0.54, 0.56, 6.9, 7.9, 8.7], "bonds_at_the_saddle": "Co–Cl 3.50 Å, Cl–Si 2.96 Å", "log10_prefactor": 12.8}, {"step": "CoCl2* + SiH3* → CoCl* + SiH3Cl*", "note": "Its top isn't a converged saddle, but is held where a learned potential's was. In DFT further bonds parted beyond its top.", "rev-vdW-DF2": [0.72, 0.72, 6.3, 7.3, 8.0], "r²SCAN+rVV10": [0.96, 0.96, 3.7, 5.7, 7.0], "optB88-vdW": [0.57, 0.57, 6.0, 7.0, 7.7], "RPBE": [0.41, 0.56, 5.9, 6.9, 7.7], "log10_prefactor": 13.7}, {"step": "CoCl2* → CoCl2(g)", "rev-vdW-DF2": [3.55, 3.55, -19.6, -13.1, -8.6], "r²SCAN+rVV10": [2.99, 2.99, -13.6, -8.2, -4.4], "optB88-vdW": [3.37, 3.37, -17.6, -11.5, -7.3], "RPBE": [2.37, 2.37, -6.9, -2.7, 0.2], "log10_prefactor": 18.1}], "SiH3N(CH3)2*": [{"step": "SiH3N(CH3)2* → SiH3N(CH3)2(g)", "rev-vdW-DF2": [1.0, 1.0, 8.4, 10.0, 11.1], "r²SCAN+rVV10": [1.15, 1.15, 6.9, 8.8, 10.1], "optB88-vdW": [1.03, 1.03, 8.0, 9.7, 10.9], "RPBE": [-0.07, 0.0, 13.0, 13.1, 13.1], "log10_prefactor": 18.8}, {"step": "SiH3N(CH3)2* → SiH2N(CH3)2* + H*", "values": "as above"}, {"step": "SiH3N(CH3)2* → N(CH3)2* + SiH3*", "note": "Its top isn't a converged saddle, but is held where a learned potential's was.", "rev-vdW-DF2": [-0.55, 0.7, 6.3, 7.4, 8.3], "r²SCAN+rVV10": [-0.73, 0.73, 6.0, 7.2, 8.1], "optB88-vdW": [-0.43, 0.78, 5.5, 6.8, 7.7], "RPBE": [-0.52, 0.62, 7.2, 8.2, 8.9], "log10_prefactor": 13.6}]}, "the_precursor_alone": {"about": "One dose and purge of the precursor on the clean face at 400 °C, in rev-vdW-DF2's simulation.", "gases_given_off_less_taken_up_per_nm2": {"Cl2(g)": 14, "[CoCl2]2(g)": -13, "CoCl2(g)": -12, "SiCl4(g)": 9.1, "SiCl2(g)": 0.84}, "left_on_each_nm2": {"Cl*": 7.9, "Co*": 3.6, "CoCl*": 0.064, "CoCl2*": 0.058}, "doubt": "For its gases to leave at 400 °C, the model's crowding has to weaken their binding: Cl2's by at least 1.3 eV. On a real face they may stay, or react in another way.", "one_of_its_routes": "[CoCl2]2(g) → 2 Co(s) + 2 Cl2(g)", "steps": [{"step": "[CoCl2]2(g) → 2 CoCl2*", "values": "as above"}, {"step": "CoCl2* → CoCl* + Cl*", "times": "2", "values": "as above"}, {"step": "CoCl* → Co* + Cl*", "times": "2", "values": "as above"}, {"step": "2 Cl* → Cl2(g)", "times": "2", "note": "No minimum was found for Cl2*, whose pieces stand for it.", "rev-vdW-DF2": [3.61, 3.61, -22.1, -15.6, -11.0], "r²SCAN+rVV10": [4.12, 4.12, -27.6, -20.1, -14.8], "optB88-vdW": [3.59, 3.59, -21.9, -15.4, -10.8], "RPBE": [2.9, 2.9, -14.6, -9.3, -5.7], "log10_prefactor": 16.2}, {"step": "Co* → Co(s)", "times": "2", "values": "as above"}]}, "by_thermodynamics": {"about": "Each reactant's most favourable overall reaction by itself or with the film, whatever its rate, among the calculated solids and this network's gases, by rev-vdW-DF2's free energy at 300 °C.", "CoCl2": {"reaction": "3 CoSi2(s) + [CoCl2]2(g) → 5 CoSi(s) + SiCl4(g)", "electronic energy, and free energy at 200, 300 and 400 °C with each gas at 1 bar, in eV": {"rev-vdW-DF2": [-6.18, -5.7, -5.6, -5.5], "r²SCAN+rVV10": [-4.84, -4.35, -4.26, -4.16], "optB88-vdW": [-5.68, -5.19, -5.1, -5.0], "RPBE": [-5.32, -4.83, -4.74, -4.64]}, "agreement": "The functionals agree on the sign at 300 °C, where they differ by up to 1.34 eV, or 27% of its mean size."}, "SiH3N(CH3)2": {"reaction": "7/4 CoSi2(s) + SiH3N(CH3)2(g) → 1/4 Si3N4(s) + 7/4 CoSi(s) + 2 SiC(s) + 9/2 H2(g)", "electronic energy, and free energy at 200, 300 and 400 °C with each gas at 1 bar, in eV": {"rev-vdW-DF2": [-1.85, -4.07, -4.39, -4.71], "r²SCAN+rVV10": [-1.9, -4.12, -4.44, -4.76], "optB88-vdW": [-1.97, -4.19, -4.51, -4.83], "RPBE": [-0.74, -2.96, -3.28, -3.61]}, "agreement": "The functionals agree on the sign at 300 °C, where they differ by up to 1.23 eV, or 30% of its mean size."}}, "decomposition_in_the_gas": {"method": "Single points in Gaussian bases in our DFT code, on PBE0-D3(BJ) structures, for the single steps that a search with the learned potential OrbMol-v2 found likeliest. Saddles have transition-state theory's rates, and bonds that break without one a ceiling, from rejoining at every collision. The rates are for 10 Pa of the vapour in 100 Pa of N2, and are forward ones alone, so less is lost where the products rejoin. Surfaces, chains and routes of several steps aren't counted, and can be far faster. Against 5 measured rates of silanes' and aluminium alkyls' eliminations at high pressure, the rates were off by a mean factor of 18.1 in ωB97M-V, 19.8 in PBE0-D3(BJ) and 86.0 in r²SCAN-D4. As free-energy barriers, in ωB97M-V, 8 differences between them of over 0.2 eV (0.68 on average) were 29% off, and 100% had the right sign. So ωB97M-V missed our pass mark (tenfold, with differences under 50% off and 85% right in sign). No transition metal's rate was checked, nor the slowing at low pressure. These rates aren't in the simulation.", "CoCl2": {"fastest_at_400_°C": "CoCl2 → CoCl + Cl", "doubts": ["The splitting of Co2Cl4 isn't counted as decomposition. In ωB97M-V, under 0.1% of the formula units in 10 Pa are single CoCl2 at 100 °C, and 99.2% at 400 °C. The total lacks their reactions with each other, and the oligomers' own channels."], "log10 of a ceiling on the calculated channels' forward rate per second at 200, 300 and 400 °C": {"ωB97M-V": [-34.8, -26.1, -20.5], "PBE0-D3(BJ)": [-35.9, -26.8, -21.1], "r²SCAN-D4": [-36.8, -27.6, -21.7], "ωB97M(2)": [-34.3, -25.6, -20.1], "CCSD(T)": [-36.7, -27.6, -21.9]}}, "SiH3N(CH3)2": {"fastest_at_400_°C": "SiH3N(CH3)2 → SiHN(CH3)2 + H2", "log10 of the calculated channels' forward rate per second at 200, 300 and 400 °C": {"ωB97M-V": [-14.8, -9.8, -6.3], "PBE0-D3(BJ)": [-13.4, -8.7, -5.3], "r²SCAN-D4": [-12.9, -8.3, -4.9], "ωB97M(2)": [-15.8, -10.6, -7.0], "CCSD(T)": [-15.0, -10.0, -6.5]}}}}, "simulated_growth": {"about": "Simulated every 25 °C. Growth is the metal's atoms a nm² in the last cycle, and counts from 0.15. It's unlimited, as in chemical vapour deposition, if it's over 30 or if a dose of the precursor by itself still deposits over a quarter as much after 200 to 1,900 s of it, on the shared steps, which lack any traps or routes that this cycle's add. That deposit may then still be changing, by tenfold or more. What one reactant deposits otherwise is named at about that share, and etching is a net loss of the metal. Such rates assume an endless supply of gas. Self-limited growth needn't be saturated, since the cycle may clear the residues that stop a reactant by itself. A window is where growth is self-limited, the metal's share of the deposit is within 9 at.% of the film's, the precursor doesn't go on depositing with its residues, and no foreign solid is named. One is named only if it's favoured at the end of every dose (in unlimited growth, of the precursor's), among the elements and the incomplete set of compounds, nearly all binary, that were calculated. The face also has to hold over one atom a nm² of each of its foreign elements, even if only in whole ligands, so a solid may be favoured within a window too. Of several, the one that gains most for each of its atoms is named, though another may be more stable. Where the cycles swing, and no solid passes that test in all of them, one that passes it in over half of them is named. All four functionals put every checked deposition from a halide, a carbonyl or RuO4 too far uphill, by about half of its enthalpy's mean size, so a lack of growth, or etching, may be false even where they agree.", "doubt": "For this halide the functionals may err downhill. rev-vdW-DF2's enthalpy of 1/2 [CoCl2]2(g) → Co(s) + Cl2(g) at 25 °C is 0.99 eV, 40% under ωB97M-V's 1.66 (which uses the metal's measured sublimation), and optB88-vdW's is near it. So their growth, above all by the precursor alone, may be false or begin too cold. Any metal from the precursor by itself grows at this compound face's rates, though it would soon cover the face, so such growth may be false. In rev-vdW-DF2 CoCl2's dose is over 10,000 times its vapour pressure at 50 to 225 °C, so it would probably just condense there. The model doesn't let it, so any growth there may be false. Growth counts as self-limited at 625 to 650 °C in r²SCAN+rVV10, though it's unlimited at a lower temperature. Only thresholds tell the two apart, so it may still rise in step with the dose. At 175 to 200 °C in rev-vdW-DF2; 250 °C in r²SCAN+rVV10; 225 °C in optB88-vdW the cycles don't settle, but swing, and their mean is given. Such swings need the model's uniform layer, and may not be real. In rev-vdW-DF2 at 175 to 400 °C a dose converts or removes nearly all of the main solid in the one layer within reach, so with a deeper reach it might go on. Near or below the simulated amounts of Cl*, DFT's layers rebuild the face or react, so their saturation is unsure, and a real face may go on reacting. Whether rev-vdW-DF2 has a window rests on which adsorbates are assumed to crowd each other.", "rev-vdW-DF2": {"outcomes": {"50 to 75 °C": "no growth of CoSi2, with solid CoCl2 favoured", "100 to 150 °C": "no growth of CoSi2", "175 °C": "self-limited growth, off the film's composition, with solid C favoured; a dose converts or removes nearly all of the main solid within reach, so the amounts may depend on that assumed depth", "200 °C": "self-limited growth, off the film's composition; a dose converts or removes nearly all of the main solid within reach, so the amounts may depend on that assumed depth", "225 to 275 °C": "self-limited growth; a dose converts or removes nearly all of the main solid within reach, so the amounts may depend on that assumed depth", "300 to 650 °C": "unlimited growth; a dose converts or removes nearly all of the main solid within reach, so the amounts may depend on that assumed depth"}, "°C": [100, 150, 200, 250, 300, 350, 400], "Co in a cycle": [0.011, 0.0061, 8.7, 20, 47, 54, 62], "Si in a cycle": [-0.0057, 0, 11, 41, 94, 110, 120], "Co from the precursor alone": [0, 0, 0.02, 0.19, 1.2, 5.0, 14], "where_the_layer_swings_from_cycle_to_cycle_so_that_the_last_ones'_mean_is_given": "175 to 200 °C", "at_150_°C_where_the_cycles_give_no_growth": {"left_on_each_nm2": {"Cl*": 8.1, "Co*": 3.1, "SiCl3*": 3.1, "SiCl2N(CH3)2*": 0.17}, "most_limiting_step": "SiH3N(CH3)2* → SiH2N(CH3)2* + H*, in the dose and purge of SiH3N(CH3)2. Its barrier on the bare face is 0.42 eV. Made ten times faster both ways, it raises the growth a few cycles later from 0.0063 to 0.024, the most of 12 tried that pile up no residue. Over the last 20 of 200 more cycles the mean growth is 0.024 with that haste, and 0.0074 without."}}, "r²SCAN+rVV10": {"outcomes": {"50 to 150 °C": "no growth of CoSi2, with solid CoCl2 favoured", "175 to 200 °C": "no growth of CoSi2, with solid C favoured", "225 °C": "self-limited growth, off the film's composition, with solid C favoured", "250 to 400 °C": "self-limited growth; a dose converts or removes nearly all of the main solid within reach, so the amounts may depend on that assumed depth", "425 to 475 °C": "self-limited growth, with solid C favoured; a dose converts or removes nearly all of the main solid within reach, so the amounts may depend on that assumed depth", "500 to 600 °C": "unlimited growth, with solid C favoured; a dose converts or removes nearly all of the main solid within reach, so the amounts may depend on that assumed depth", "625 to 650 °C": "self-limited growth, with solid C favoured; a dose converts or removes nearly all of the main solid within reach, so the amounts may depend on that assumed depth"}, "°C": [100, 150, 200, 250, 300, 350, 400], "Co in a cycle": [0, 0.012, 0.12, 7.8, 28, 25, 25], "Si in a cycle": [0, 0, 0.041, 11, 56, 49, 49], "Co from the precursor alone": [0, 0, 0, 0, 0, 0.0083, 0], "earlier_cycles_that_did_grow_where_the_last_doesn't,_if_ten_or_more": {"200 °C": 17}, "where_the_layer_swings_from_cycle_to_cycle_so_that_the_last_ones'_mean_is_given": "250 °C", "at_200_°C_where_the_cycles_give_no_growth": {"left_on_each_nm2": {"Cl*": 8.1, "SiCl2N(CH3)2*": 2.4, "Co*": 2.3, "H*": 0.23}, "most_limiting_step": "SiCl* → Cl* + Si*, in the dose and purge of SiH3N(CH3)2. Its barrier on the bare face is 0.96 eV. Made ten times faster both ways, it raises the growth a few cycles later from 0.12 to 0.37, the most of 16 tried that pile up no residue. Over the last 20 of 200 more cycles the mean growth is 0.28 with that haste, and 0.12 without."}}, "optB88-vdW": {"outcomes": {"50 to 75 °C": "no growth of CoSi2, with solid CoCl2 favoured", "100 °C": "no growth of CoSi2", "125 °C": "no growth of CoSi2, with solid CoCl2 favoured", "150 °C": "no growth of CoSi2", "175 to 200 °C": "self-limited growth, off the film's composition, with solid C favoured", "225 °C": "self-limited growth, off the film's composition; a dose converts or removes nearly all of the main solid within reach, so the amounts may depend on that assumed depth", "250 to 275 °C": "self-limited growth; a dose converts or removes nearly all of the main solid within reach, so the amounts may depend on that assumed depth", "300 to 650 °C": "unlimited growth; a dose converts or removes nearly all of the main solid within reach, so the amounts may depend on that assumed depth"}, "°C": [100, 150, 200, 250, 300, 350, 400], "Co in a cycle": [0.0095, 0, 0.92, 22, 45, 43, 38], "Si in a cycle": [-0.0071, 0, 0.48, 45, 91, 86, 76], "Co from the precursor alone": [0, 0, 0.0092, 0.015, 0.073, 0.36, 1.1], "still_changing_in_the_last_cycle": "175 °C", "earlier_cycles_that_did_grow_where_the_last_doesn't,_if_ten_or_more": {"50 °C": 12}, "where_the_layer_swings_from_cycle_to_cycle_so_that_the_last_ones'_mean_is_given": "225 °C", "at_150_°C_where_the_cycles_give_no_growth": {"left_on_each_nm2": {"Cl*": 8.1, "SiCl3*": 3.2, "Co*": 2.8}, "most_limiting_step": "Cl* + Si* → SiCl*, in the dose and purge of CoCl2. Its barrier on the bare face is 0.28 eV. Made ten times faster both ways, it raises the growth a few cycles later from 0.0026 to 0.0059, the most of 11 tried that pile up no residue. Over the last 20 of 200 more cycles the mean growth is 0.0077 with that haste, and 0.0039 without."}}, "RPBE": {"outcomes": {"50 to 625 °C": "no growth of CoSi2", "650 °C": "unlimited growth, off the film's composition"}, "°C": [100, 150, 200, 250, 300, 350, 400], "Co in a cycle": [0, 0, 0, 0, 0, 0, 0], "Si in a cycle": [0, -0.016, 0, 0, 0, 0, 0], "Co from the precursor alone": [0, -0.041, 0.011, 0, 0, 0, 0], "still_changing_in_the_last_cycle": "150 to 175 °C", "earlier_cycles_that_did_grow_where_the_last_doesn't,_if_ten_or_more": {"200 °C": 15}, "at_400_°C_where_the_cycles_give_no_growth": {"left_on_each_nm2": {"Co*": 4.1, "CoCl*": 2.7, "Cl*": 0.11}, "most_limiting_step": "SiH3N(CH3)2* → SiH2N(CH3)2* + H*, in the dose and purge of SiH3N(CH3)2. Its barrier on the bare face is 0.50 eV. Made ten times faster both ways, it raises the growth a few cycles later from 0.0043 to 0.034, the most of 17 tried that pile up no residue. Over the last 20 of 200 more cycles the mean growth is 0.034 with that haste, and 0.0043 without."}}, "rev-vdW-DF2, if every adsorbate crowds every other": {"50 to 100 °C": "no growth of CoSi2, with solid CoCl2 favoured", "125 to 225 °C": "no growth of CoSi2", "250 to 275 °C": "unlimited growth, off the film's composition, with solid CoCl2 favoured", "300 to 400 °C": "unlimited growth, off the film's composition", "425 to 650 °C": "unlimited growth; a dose converts or removes nearly all of the main solid within reach, so the amounts may depend on that assumed depth"}, "rev-vdW-DF2, if a metal atom can join or leave the film with one halogen, as at a kink": {"50 to 75 °C": "no growth of CoSi2, with solid CoCl2 favoured", "100 to 150 °C": "no growth of CoSi2", "175 °C": "self-limited growth, off the film's composition, with solid C favoured; a dose converts or removes nearly all of the main solid within reach, so the amounts may depend on that assumed depth", "200 °C": "self-limited growth, off the film's composition; a dose converts or removes nearly all of the main solid within reach, so the amounts may depend on that assumed depth", "225 to 275 °C": "self-limited growth; a dose converts or removes nearly all of the main solid within reach, so the amounts may depend on that assumed depth", "300 to 650 °C": "unlimited growth; a dose converts or removes nearly all of the main solid within reach, so the amounts may depend on that assumed depth"}}, "one_simulated_cycle": {"about": "Cycle 100 of rev-vdW-DF2's simulation at 250 °C, on each nm². Only the largest amounts are given.", "doses": [{"dose": "CoCl2", "gases_given_off_less_taken_up": {"[CoCl2]2(g)": -10, "SiCl2(g)": 6.0, "SiCl4(g)": 5.2, "Cl2(g)": 0.24, "CoCl2(g)": -0.19}, "left_after_its_purge": {"Cl*": 8.1, "Co*": 3.4, "SiCl3*": 3.3}, "change_in_solids": {"Co2Si(s)": 9.0, "CoSi2(s)": -5.0, "Co(s)": 3.9}}, {"dose": "SiH3N(CH3)2", "gases_given_off_less_taken_up": {"SiH3N(CH3)2(g)": -52, "H2(g)": 51, "HN(CH3)2(g)": 51, "HCl(g)": 6.6, "CH3NCH2(g)": 1.6, "SiCl2(g)": 0.36, "HCN(g)": 0.011}, "left_after_its_purge": {"Si*": 11, "Cl*": 8.0, "SiCl*": 2.6}, "change_in_solids": {"CoSi2(s)": 25, "Co2Si(s)": -9.0, "Co(s)": -3.9, "CoSi(s)": 0.041}}]}, "simulated_window_up_to_400_°C": {"rev-vdW-DF2": "225 to 275 °C", "r²SCAN+rVV10": "250 to 400 °C", "optB88-vdW": "250 to 275 °C", "RPBE": "none", "agreement": "The functionals disagree on whether there is one.", "rev-vdW-DF2, if every adsorbate crowds every other": "none", "rev-vdW-DF2, if a metal atom can join or leave the film with one halogen, as at a kink": "225 to 275 °C", "caveat": "Within rev-vdW-DF2's window, a long dose of the precursor by itself favours solid CoCl2. So it would condense at this pressure.", "solids_within_a_cycle": "At 250 °C rev-vdW-DF2 favours solid CoCl2 after CoCl2, by 0.08 eV an atom. The model keeps such atoms on top, for another dose to remove, so a real film may be less pure, or that solid.", "self-limited growth, without the window's other conditions": {"rev-vdW-DF2": "175 to 275 °C", "r²SCAN+rVV10": "225 to 400 °C", "optB88-vdW": "175 to 275 °C", "RPBE": "none"}}}